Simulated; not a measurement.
{"formula": "KAg2SbS4", "space_group": "I-42m", "property": "relaxed structure and formation energy", "method": {"name": "r²SCAN+rVV10", "program": "dft", "known_error": "On compounds with a large volume per atom in our tests, it missed measured formation enthalpies by 0.06 eV per atom and volumes by 1.7% on average. Its competing phases and elements may have used any of our builds. Put on one zero, their energies agreed within 0.13 meV per atom in nine of ten, but about one magnetic run in fifty ended in another state."}, "notes": ["The values with spin–orbit coupling rest on a further run, with no atom moved. All the others leave it out.", "The hull is built from a list of measured and predicted phases of these elements, in the same method. Most of those were relaxed by a learned potential and then loosely by DFT, which in a few left the potential's cell as it was.", "In our tests the cohesive energies of 22 transition metals missed by 0.4 eV per atom on average, and a compound carries its elements' errors in proportion.", "The formation energy is relative to bcc K, fcc Ag, rhombohedral Sb and orthorhombic S₈.", "Our list of phases has no other structure of this formula, so none was compared.", "r²SCAN+rVV10 puts Cu's and Ag's filled d levels too high, so such a compound's gap is typically 0.6 to 1.1 eV too narrow, and can close."], "caution": "Some of these results are doubtful; see the notes after them.", "values": {"formation_energy_eV_per_atom": -0.48, "energy_above_hull_meV_per_atom": 8, "cohesive_energy_eV_per_atom": 3.27, "band_gap_eV": 0.59, "gap_is_direct": false, "least_direct_gap_eV": 1.34, "density_g_per_cm3": 4.26, "volume_Å3_per_atom": 24.59, "magnetic_order": "none", "formation_energy_with_spin_orbit_eV_per_atom": -0.476, "band_gap_with_spin_orbit_eV": 0.59, "least_direct_gap_with_spin_orbit_eV": 1.34, "dimensions_of_bonding": 3, "is_polar": false, "nearest_neighbours_Å": {"Sb–S": 2.35, "Ag–S": 2.59, "K–S": 3.2}, "neighbours": {"K": "8 S (4 at 3.20 and 4 at 3.44 Å) [KS₈ triangular dodecahedron]", "Ag": "4 S at 2.59 Å [AgS₄, with angles of 95 and 146°]", "Sb": "4 S at 2.35 Å [SbS₄ tetrahedron]", "S": "1 Sb at 2.35 Å, 2 Ag at 2.59 Å and 2 K at 3.20 and 3.44 Å"}, "lowest_mixture_of_other_formulas": [{"formula": "KSbS2", "space_group": "C2/c", "share_of_atoms": 0.417, "formation_energy_eV_per_atom": -0.869, "structure_is_from": "the Materials Project"}, {"formula": "AgS2", "space_group": "Pa-3", "share_of_atoms": 0.25, "formation_energy_eV_per_atom": -0.093, "structure_is_by_analogy": true}, {"formula": "KAg5S3", "space_group": "P-62c", "share_of_atoms": 0.188, "formation_energy_eV_per_atom": -0.383, "structure_is_from": "the Materials Project"}, {"formula": "Ag3SbS3", "space_group": "P2_1/c", "share_of_atoms": 0.146, "formation_energy_eV_per_atom": -0.21, "structure_is_from": "the Materials Project"}], "energy_above_that_mixture_meV_per_atom": 8}, "measured": ["Measured at an unlisted temperature: a = 6.886 Å and c = 8.438 Å (Schimek et al., Journal of Solid State Chemistry, 1996; COD 1509659). The relaxed volume is 1.7% smaller. In the measured cell, the relaxed fractional coordinates put every atom within 0.02 Å of its measured place.", "Measured: volume 25.01 Å³/atom (diffraction)."], "structure": {"cell": {"a": 6.865, "c": 8.349}, "sites": [["K", "2a", 0, 0, 0], ["Ag", "4d", 0, 0.5, 0.25], ["Sb", "2b", 0, 0, 0.5], ["S", "8i", 0.1996, 0.1996, 0.3409]], "relaxed_in": "r²SCAN+rVV10", "before_relaxation": {"source": "a measured one from the Crystallography Open Database", "space_group": "I-42m", "cell": {"a": 6.886, "c": 8.438}, "sites": [["K", "2a", 0, 0, 0], ["Ag", "4d", 0, 0.5, 0.25], ["Sb", "2b", 0, 0, 0.5], ["S", "8i", 0.199, 0.199, 0.342]]}}, "notes_on_the_results": {"notes": ["A learned potential took the relaxation's first steps, and DFT finished it. Its relaxation looked for no distortion of lower symmetry, except any that an order of spins or orbitals brings. A separate calculation of its harmonic phonons, in the same method, gave an imaginary mode. That may mean that the crystal would distort at 0 K. These values are for the structure as given.", "With a gap as narrow as this crystal's, r²SCAN+rVV10 can put the wrong valley lowest, as it does in Ge.", "Through its 4 S, Ag shares corners with 4 Ag (Ag–S–Ag 139°) and 4 Sb. Through its 4 S, Sb shares corners with 8 Ag. That count leaves out K.", "No moments survive from a start with parallel spins.", "The band gap is indirect, from the zone-boundary point k = (0, 0, 1) to Γ. The least direct gap lies at the zone-boundary point k = (0, 0, 1). Here k is in the reciprocal axes of the conventional cell."]}, "run_times": {"relaxation_and_ground_state": ["r²SCAN+rVV10 single point, 4 runs (8 atoms): from 12 s (192 k-points) to 23 s (6×6×6 k-mesh) on 4 vCPUs (Intel Xeon), summing to 62 s.", "r²SCAN+rVV10 relaxation (8 atoms, 5×5×5 k-mesh, 6 steps): 20 s on 4 vCPUs (Intel Xeon).", "r²SCAN+rVV10 single point with band energies, 2 runs (8 atoms, 5×5×5 k-mesh): 11 s (bands at 66 k-points) and 18 s (bands at 6 k-points) on 4 vCPUs.", "r²SCAN+rVV10+SOC single point with band energies (8 atoms, 75 k-points, bands at 9 k-points): 19 s on 16 vCPUs (Intel Xeon).", "Together these used 12 vCPU-minutes."]}}